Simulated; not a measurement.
{"material": "LiAg2Ge", "structure_type": "space group Fm-3m", "space_group": "Fm-3m (225)", "method": "Plane-wave PAW DFT, on a perfect, fully ordered crystal. r²SCAN, PBEsol and RPBE each relaxed it at 0 K within its space group, and searched its primitive cell for a lower electronic or magnetic state. Each keeps its own lattice. The main method is r²SCAN, whose lattice and moments any further method takes, with no such search. Spin–orbit coupling is left out unless it's named. Each film or square line is a flawless single crystal at 295 K, with the bulk's bands, and with walls that are assumed to scatter every electron diffusely. Grain boundaries, liners, surface states and confinement are left out, so the narrowest widths only show that model's limit. It's solved in the relaxation-time approximation, in which each state takes the transport time of the nearest patch of the Fermi surface in the bulk's full Boltzmann solution for scattering by phonons. A mean is over 192 evenly spread orientations, as for long grains in series.", "lab_check": "This model passed its lab check on elemental metals' films. With diffuse faces the main method differed from 16 measured rises in resistivity of thin single-crystal films, of 6 elemental metals and nearly all from one laboratory, by 39% on average (12 too low), where our limit for passing is 50%, and gave about half of the one magnet's. It differed from 12 less certain values by a factor of 1.5 on average. An earlier study of this model missed a stricter limit on more films. Lines are unchecked. No compound has a firm check.", "conventional_cell_by_method": {"r²SCAN": {"a_A": 6.363}, "PBEsol": {"a_A": 6.3017}, "RPBE": {"a_A": 6.5238}}, "primitive_cell_in_r²SCAN": {"vectors_A": [[0.0, 3.1815, 3.1815], [3.1815, 0.0, 3.1815], [3.1815, 3.1815, 0.0]], "fractional_sites": [["Li", 0.0, 0.0, 0.0], ["Ag", 0.25, 0.25, 0.25], ["Ag", 0.75, 0.75, 0.75], ["Ge", 0.5, 0.5, 0.5]]}, "doubts": ["Some of these results are doubtful; see the notes after them."], "largest_difference_from_a_fuller_solution_on_the_Cartesian_axes_at_5_to_20_nm_percent": {"r²SCAN": 0.8, "PBEsol": 0.4, "RPBE": 0.3, "r²SCAN with spin–orbit coupling": 0.6}, "widths_nm": [2, 3, 4, 5, 7, 10, 15, 20, 30, 50], "mean_resistivity_uohm_cm": {"r²SCAN": {"bulk": 13.3, "film": [38.7, 31.1, 27.0, 24.4, 21.3, 18.9, 17.0, 16.0, 15.0, 14.3], "line": [69.8, 51.2, 41.7, 36.0, 29.4, 24.4, 20.5, 18.6, 16.7, 15.3]}, "PBEsol": {"bulk": 11.4, "film": [36.0, 28.6, 24.7, 22.2, 19.2, 16.9, 15.0, 14.0, 13.1, 12.4], "line": [67.1, 48.8, 39.5, 33.8, 27.3, 22.4, 18.6, 16.6, 14.8, 13.3]}, "RPBE": {"bulk": 15.5, "film": [43.9, 35.3, 30.7, 27.8, 24.3, 21.6, 19.5, 18.4, 17.4, 16.6], "line": [78.5, 57.7, 47.1, 40.7, 33.4, 27.8, 23.5, 21.3, 19.2, 17.7]}, "r²SCAN with spin–orbit coupling": {"bulk": 13.6, "film": [39.3, 31.5, 27.4, 24.8, 21.7, 19.2, 17.3, 16.3, 15.4, 14.6], "line": [70.4, 51.7, 42.2, 36.5, 29.8, 24.8, 20.9, 19.0, 17.1, 15.6]}}, "least_and_most_of_the_orientations_tried_in_r²SCAN_uohm_cm": {"film": {"5 nm": [23.0, 25.3], "10 nm": [18.2, 19.4], "20 nm": [15.6, 16.2]}, "line": {"5 nm": [33.6, 37.4], "10 nm": [23.4, 25.1], "20 nm": [18.2, 19.0]}}, "by_top_face_in_r²SCAN_uohm_cm": {"(001), with the current along [110]": {"film": {"5 nm": 25.1, "10 nm": 19.4, "20 nm": 16.2}, "line": {"5 nm": 36.8, "10 nm": 24.6, "20 nm": 18.6}}, "(001), with the current at right angles to [110]": {"film": {"5 nm": 25.1, "10 nm": 19.4, "20 nm": 16.2}, "line": {"5 nm": 36.8, "10 nm": 24.6, "20 nm": 18.6}}, "(110), with the current along [1-10]": {"film": {"5 nm": 23.0, "10 nm": 18.2, "20 nm": 15.6}, "line": {"5 nm": 36.8, "10 nm": 24.6, "20 nm": 18.6}}, "(110), with the current at right angles to [1-10]": {"film": {"5 nm": 24.4, "10 nm": 19.0, "20 nm": 16.1}, "line": {"5 nm": 37.4, "10 nm": 25.1, "20 nm": 19.0}}, "(111), with the current along [10-1]": {"film": {"5 nm": 25.1, "10 nm": 19.0, "20 nm": 16.0}, "line": {"5 nm": 37.0, "10 nm": 24.8, "20 nm": 18.8}}, "(111), with the current at right angles to [10-1]": {"film": {"5 nm": 25.1, "10 nm": 19.0, "20 nm": 16.0}, "line": {"5 nm": 35.9, "10 nm": 24.3, "20 nm": 18.6}}}, "mean_resistivity_of_a_10_nm_line": {"range_across_methods_as_percent_of_their_mean": 22.0, "over_copper's_in_the_same_functional": {"r²SCAN": 3.01, "PBEsol": 2.79, "RPBE": 3.2, "r²SCAN with spin–orbit coupling": 3.05}}, "mean_resistivity_of_a_5_nm_line": {"range_across_methods_as_percent_of_their_mean": 19.0, "over_copper's_in_the_same_functional": {"r²SCAN": 2.48, "PBEsol": 2.36, "RPBE": 2.64, "r²SCAN with spin–orbit coupling": 2.51}}, "notes_on_the_results": {"doubts": ["In r²SCAN and r²SCAN with spin–orbit coupling the program warned that its phonons hadn't converged with their meshes."]}, "run_times": ["r²SCAN relaxation of the crystal, with a search for lower electronic states, in the DFT code (4 atoms): 26 s on 32 vCPUs (Intel Xeon).", "PBEsol relaxation of the crystal, with a search for lower electronic states, in the DFT code (4 atoms): 18 s on 32 vCPUs (Intel Xeon).", "RPBE relaxation of the crystal, with a search for lower electronic states, in the DFT code (4 atoms): 21 s on 32 vCPUs (Intel Xeon).", "r²SCAN phonons and phonon-limited resistivity, in the DFT code (4 atoms): 35 s on one H100.", "PBEsol phonons and phonon-limited resistivity, in the DFT code (4 atoms): 40 s on one H100.", "RPBE phonons and phonon-limited resistivity, in the DFT code (4 atoms): 239 s on 32 vCPUs (Intel Xeon).", "r²SCAN with spin–orbit coupling phonons and phonon-limited resistivity, in the DFT code (4 atoms): 68 s on one H100."]}